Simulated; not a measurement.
{"formula": "Ba2CaSi4B2O14", "space_group": "I-42m", "property": "second-order optical susceptibility", "method": {"name": "r²SCAN perturbation theory to third order, for the electrons at low frequency with the ions held", "program": "The DFT code, with our own scripts for the figures over directions", "known_error": "In our tests on 17 crystals with gaps over 1.5 eV in r²SCAN, a main entry was typically 15% from the one measured with infrared light and at worst 3 times it, in NaNO₂, and small entries were far rougher."}, "notes": ["The response has local fields but no excitons, and keeps r²SCAN's own gap, which is about 5.5 eV on its k-mesh, though a mesh can miss the band edges.", "d is half of χ⁽²⁾, in Voigt's notation with x, y and z along a, b and c. Symmetry, and Kleinman's at low frequency, gives the entries that aren't listed, and all change sign in the inverted crystal.", "A powder's d is Kurtz and Perry's root mean square over orientations, which ignores phase matching. The largest d is a size, without its sign.", "Miller's ratio is the powder's d over the cube of the mean linear susceptibility.", "The remaining notes are on the crystal's structure and ground state.", "The gap in r²SCAN is typically 20 to 30% too narrow, by our tests."], "values": {"powder_d_pm_per_V": 0.56, "largest_d_with_pump_and_harmonic_polarised_alike_pm_per_V": 0.77, "light_polarised_for_that_d": "at θ = 55° from z and φ = 45° from x", "d_pm_per_V": {"d14": -0.66}, "refractive_indices_for_light_polarised": {"across c": 1.637, "along c": 1.63}, "miller_ratio_pm_per_V": 0.12}, "structure": {"cell": {"a": 10.947, "c": 10.296}, "sites": [["Ba", "8i", 0.2048, 0.2048, 0.4991], ["Ca", "4e", 0, 0, 0.2553], ["Si", "16j", 0.0146, 0.2987, 0.7636], ["B", "8f", 0.167, 0, 0], ["O", "8i", 0.0937, 0.0937, 0.0664], ["O", "16j", 0.0029, 0.1969, 0.3455], ["O", "16j", 0.0604, 0.2462, 0.9023], ["O", "16j", 0.1107, 0.3765, 0.2116]], "relaxed_in": "r²SCAN", "starting_structure": "a measured one from the Crystallography Open Database"}, "ground_state": {"method": "r²SCAN", "program": "dft", "energy_above_hull_meV_per_atom": 0, "magnetic_order": "none"}, "run_times": {"this_property": ["r²SCAN DFPT Raman tensors and χ⁽²⁾ with their ground state (46 atoms, 2×2×2 k-mesh, further k-points of its own for the field's response): 1.9 min on 16 vCPUs (AMD EPYC)."]}}